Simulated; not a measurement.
{"material": "amorphous TiZrO₄ on Ge", "family": "amorphous insulators on silicon, germanium and other cubic channels", "design": {"channel": "Ge", "host": "Ti", "guest": "Zr", "share": 0.5, "nitrogen": 0}, "what": "one cell of amorphous TiZrO₄", "formula": "Ti17Zr17O68", "method": "Quenched from the melt with the learned potential PET-MAD, which also gave the vibrations, and relaxed with its cell in r²SCAN (our DFT code). The gap with vibrations is from one snapshot, so its difference from the gap at rest is noisy. A gap is at Γ. It passes over one filled level for every 20 anions, and up to as many empty ones that are spread over fewer than ten atoms. The optical permittivity is from r²SCAN in VASP.", "check_against_measurements": {"summary": "This method failed its check, against internal photoemission from one group on 12 channels and photoemission from seven groups on silicon. Between channels, a change in the insulator's conduction edge over the channel's valence edge was 0.68 eV off (root mean square), where 0.5 was allowed and predicting no change gives 0.70. A change of insulator was 0.69 eV off for electrons, against 0.64, and 0.87 for holes, against 0.92. Without silica, both were about twice as far off as predicting no change. Against internal photoemission, the conduction edges of insulators other than silica lay 0.5 eV too low on silicon, on average, and 0.5 eV too high on germanium. Barriers for holes were 0.7 eV too high on average, and Al₂O₃'s and HfO₂'s on silicon 0.9 to 2.3 eV too high. Nine of the alloy channels weren't compared, SiGe among them. The channel's gap, which the barrier for electrons subtracts, is unchecked, as are the density, the permittivity and the bonds.", "properties": {}}, "caveats": ["By our own rule, a cell is partly crystallised if its cations' strongest Bragg peak is over half a perfect crystal's. Glassy ones have 0.15 to 0.4 of it, and some lie between.", "The hybrid's gaps of these glasses can miss those of real films by about 2 eV either way. Silica's is 9.9 eV against a measured 8.9 (Afanas'ev and Stesmans, 2000)."], "quench_ps": 14.1, "partly_crystallised": false, "density_g_cm3": 4.428, "optical_permittivity_zz": 4.793, "gap_ev": {"r2scan": 3.566, "hse06": 4.782, "dielectric_dependent_pbe0": 5.147, "dielectric_dependent_pbe0_with_vibrations": 4.711}, "cations": {"Ti": {"anions_around": 5.588, "median_bond_angstrom": 1.933}, "Zr": {"anions_around": 6.412, "median_bond_angstrom": 2.129}}, "largest_force_left_ev_angstrom": 0.03, "structure_from_learned_potential": {"lattice_angstrom": [[10.881, 0.0, 0.0], [0.0, 10.881, 0.0], [0.0, 0.0, 10.881]], "sites_fractional": [["O", 0.297, 0.3959, 0.5575], ["O", 0.1512, 0.4203, 0.2744], ["O", 0.7409, 0.7492, 0.0744], ["O", 0.8736, 0.404, 0.3374], ["Zr", 0.4236, 0.3722, 0.7037], ["Zr", 0.2468, 0.5801, 0.223], ["O", 0.4064, 0.9936, 0.8006], ["Zr", 0.714, 0.1611, 0.1591], ["O", 0.4063, 0.3469, 0.3541], ["O", 0.9827, 0.7366, 0.0179], ["Ti", 0.9568, 0.0793, 0.3082], ["O", 0.0821, 0.9706, 0.3308], ["Zr", 0.9908, 0.3579, 0.2011], ["O", 0.1192, 0.9478, 0.7881], ["O", 0.6386, 0.3221, 0.1659], ["Ti", 0.8423, 0.5487, 0.4088], ["Ti", 0.4449, 0.5146, 0.438], ["Zr", 0.1602, 0.7983, 0.6462], ["O", 0.9894, 0.4702, 0.7933], ["Ti", 0.5223, 0.04, 0.6145], ["O", 0.2474, 0.3732, 0.7808], ["Zr", 0.0503, 0.1631, 0.9402], ["O", 0.2525, 0.1623, 0.9014], ["Ti", 0.4822, 0.3712, 0.2035], ["O", 0.998, 0.8446, 0.5484], ["O", 0.5515, 0.106, 0.2584], ["O", 0.9154, 0.0827, 0.474], ["O", 0.3866, 0.5301, 0.8625], ["O", 0.8328, 0.6198, 0.868], ["O", 0.4124, 0.1862, 0.6551], ["O", 0.3571, 0.4551, 0.1164], ["O", 0.9456, 0.5197, 0.0916], ["O", 0.1168, 0.7042, 0.2308], ["Ti", 0.8771, 0.7076, 0.1565], ["O", 0.1769, 0.5443, 0.9779], ["O", 0.9117, 0.829, 0.2612], ["O", 0.5329, 0.8653, 0.6457], ["O", 0.6511, 0.1046, 0.0003], ["O", 0.4337, 0.7499, 0.9552], ["O", 0.7663, 0.6249, 0.2779], ["Zr", 0.2839, 0.3583, 0.969], ["Zr", 0.9501, 0.2062, 0.6082], ["Ti", 0.7604, 0.0594, 0.8495], ["Ti", 0.4834, 0.8395, 0.8127], ["O", 0.5095, 0.5056, 0.5997], ["O", 0.7712, 0.0406, 0.295], ["O", 0.4572, 0.9982, 0.4525], ["Zr", 0.8337, 0.9258, 0.5685], ["O", 0.2044, 0.8061, 0.4466], ["Ti", 0.3973, 0.0896, 0.1977], ["Zr", 0.2593, 0.9863, 0.4256], ["O", 0.7778, 0.8005, 0.6954], ["O", 0.2868, 0.1479, 0.3148], ["O", 0.3183, 0.9333, 0.2411], ["O", 0.7071, 0.8349, 0.4632], ["O", 0.5855, 0.5652, 0.0552], ["O", 0.064, 0.0051, 0.0299], ["O", 0.5975, 0.6848, 0.7875], ["Zr", 0.6232, 0.7075, 0.5844], ["Ti", 0.2741, 0.6785, 0.8931], ["O", 0.1847, 0.1423, 0.5322], ["O", 0.6347, 0.8986, 0.8793], ["O", 0.4511, 0.3043, 0.8825], ["Ti", 0.3545, 0.8436, 0.1026], ["O", 0.1057, 0.3075, 0.0391], ["O", 0.8216, 0.3206, 0.6548], ["O", 0.0539, 0.3516, 0.5327], ["O", 0.6348, 0.4425, 0.8124], ["Ti", 0.7646, 0.7829, 0.87], ["Zr", 0.131, 0.4555, 0.6605], ["O", 0.901, 0.191, 0.1601], ["O", 0.0519, 0.2167, 0.3245], ["O", 0.9765, 0.6341, 0.4141], ["O", 0.3036, 0.58, 0.3925], ["O", 0.1062, 0.7124, 0.8279], ["O", 0.3951, 0.699, 0.1826], ["Zr", 0.2158, 0.2937, 0.4126], ["O", 0.6146, 0.1123, 0.7699], ["O", 0.8493, 0.0581, 0.7001], ["Ti", 0.0045, 0.5808, 0.9408], ["O", 0.3993, 0.228, 0.0972], ["Zr", 0.5942, 0.6759, 0.2099], ["O", 0.2758, 0.9469, 0.6107], ["O", 0.7677, 0.5692, 0.5714], ["O", 0.8735, 0.909, 0.8939], ["O", 0.8661, 0.1724, 0.9099], ["O", 0.2192, 0.8101, 0.0078], ["Zr", 0.2388, 0.0964, 0.7172], ["Ti", 0.0578, 0.8726, 0.9318], ["Zr", 0.4816, 0.1246, 0.9158], ["Ti", 0.0528, 0.787, 0.3642], ["O", 0.1575, 0.6191, 0.6094], ["Ti", 0.6185, 0.9679, 0.3649], ["O", 0.5402, 0.5081, 0.2867], ["O", 0.3275, 0.7515, 0.7509], ["O", 0.535, 0.6695, 0.4304], ["O", 0.4257, 0.9929, 0.049], ["O", 0.5778, 0.859, 0.2503], ["Ti", 0.5488, 0.5618, 0.8986], ["O", 0.6631, 0.0531, 0.5347], ["Zr", 0.798, 0.4801, 0.736], ["O", 0.0693, 0.1907, 0.7493]]}, "structure_after_r2scan": {"lattice_angstrom": [[10.751, 0.194, 0.176], [0.194, 11.156, 0.066], [0.176, 0.066, 10.801]], "sites_fractional": [["O", 0.2855, 0.3857, 0.5571], ["O", 0.1562, 0.4253, 0.2798], ["O", 0.7384, 0.7512, 0.0837], ["O", 0.8733, 0.4108, 0.3406], ["Zr", 0.4134, 0.3469, 0.6937], ["Zr", 0.2592, 0.5785, 0.2337], ["O", 0.3902, 0.9809, 0.8052], ["Zr", 0.7325, 0.1599, 0.1242], ["O", 0.4118, 0.3435, 0.3511], ["O", 0.9807, 0.7412, 0.0193], ["Ti", 0.9584, 0.093, 0.3086], ["O", 0.0759, 0.9762, 0.331], ["Zr", 0.9968, 0.3697, 0.2029], ["O", 0.1113, 0.9349, 0.7796], ["O", 0.6459, 0.3129, 0.1478], ["Ti", 0.8511, 0.5524, 0.4127], ["Ti", 0.4632, 0.5037, 0.4376], ["Zr", 0.1648, 0.7946, 0.6392], ["O", 0.9906, 0.4746, 0.8032], ["Ti", 0.516, 0.0357, 0.6058], ["O", 0.2417, 0.3827, 0.7865], ["Zr", 0.0349, 0.1722, 0.9608], ["O", 0.2508, 0.1595, 0.8994], ["Ti", 0.4911, 0.3693, 0.2017], ["O", 0.9982, 0.8466, 0.5436], ["O", 0.56, 0.1027, 0.2409], ["O", 0.9084, 0.0955, 0.4745], ["O", 0.3864, 0.5307, 0.8703], ["O", 0.8343, 0.6282, 0.8695], ["O", 0.3967, 0.17, 0.652], ["O", 0.3654, 0.4537, 0.1165], ["O", 0.947, 0.5317, 0.0997], ["O", 0.1409, 0.7149, 0.2299], ["Ti", 0.8775, 0.7058, 0.1598], ["O", 0.1782, 0.5504, 0.9865], ["O", 0.9173, 0.823, 0.2615], ["O", 0.5327, 0.8695, 0.6399], ["O", 0.6296, 0.0951, 0.9917], ["O", 0.4299, 0.7451, 0.9521], ["O", 0.7675, 0.6304, 0.2884], ["Zr", 0.2871, 0.3638, 0.9703], ["Zr", 0.9538, 0.2087, 0.6128], ["Ti", 0.7443, 0.0488, 0.8507], ["Ti", 0.4748, 0.834, 0.8072], ["O", 0.5221, 0.4473, 0.5879], ["O", 0.7862, 0.0497, 0.2724], ["O", 0.4578, 0.001, 0.4416], ["Zr", 0.8366, 0.9389, 0.5672], ["O", 0.2083, 0.8102, 0.4444], ["Ti", 0.3997, 0.0886, 0.1954], ["Zr", 0.2539, 0.9882, 0.4258], ["O", 0.7834, 0.8119, 0.696], ["O", 0.2897, 0.1477, 0.3221], ["O", 0.3125, 0.9376, 0.2424], ["O", 0.722, 0.8429, 0.4604], ["O", 0.5885, 0.578, 0.0561], ["O", 0.0598, 0.0074, 0.0246], ["O", 0.5974, 0.6829, 0.7737], ["Zr", 0.6427, 0.7241, 0.5784], ["Ti", 0.2734, 0.675, 0.8947], ["O", 0.1647, 0.1408, 0.5423], ["O", 0.6262, 0.8907, 0.8774], ["O", 0.4492, 0.2972, 0.8734], ["Ti", 0.3431, 0.8442, 0.1064], ["O", 0.1096, 0.3174, 0.0389], ["O", 0.8285, 0.3259, 0.6718], ["O", 0.0473, 0.3572, 0.5379], ["O", 0.647, 0.4493, 0.8377], ["Ti", 0.7646, 0.7853, 0.8688], ["Zr", 0.1286, 0.4599, 0.6593], ["O", 0.9208, 0.2072, 0.1475], ["O", 0.053, 0.2268, 0.3258], ["O", 0.9882, 0.6333, 0.4042], ["O", 0.3168, 0.5748, 0.4011], ["O", 0.1053, 0.7071, 0.8302], ["O", 0.3991, 0.7046, 0.1862], ["Zr", 0.2118, 0.2929, 0.4137], ["O", 0.5996, 0.0968, 0.7618], ["O", 0.8447, 0.0643, 0.7048], ["Ti", 0.0085, 0.588, 0.94], ["O", 0.3936, 0.2236, 0.0947], ["Zr", 0.5966, 0.678, 0.2122], ["O", 0.278, 0.9452, 0.6069], ["O", 0.7781, 0.5757, 0.5769], ["O", 0.866, 0.9097, 0.8985], ["O", 0.8429, 0.1545, 0.9391], ["O", 0.2146, 0.8139, 0.0024], ["Zr", 0.2229, 0.083, 0.724], ["Ti", 0.0537, 0.8738, 0.9327], ["Zr", 0.4595, 0.117, 0.9104], ["Ti", 0.0543, 0.7881, 0.3614], ["O", 0.152, 0.6204, 0.6069], ["Ti", 0.622, 0.9782, 0.3533], ["O", 0.5511, 0.5019, 0.2813], ["O", 0.3287, 0.7462, 0.7461], ["O", 0.5472, 0.6533, 0.4453], ["O", 0.4171, 0.9873, 0.0501], ["O", 0.5821, 0.8574, 0.2606], ["Ti", 0.5476, 0.5708, 0.9005], ["O", 0.6608, 0.0529, 0.5221], ["Zr", 0.7994, 0.4853, 0.7441], ["O", 0.0535, 0.1841, 0.7688]]}, "run_times": ["r²SCAN and HSE06 on the channel's crystal in our DFT code (8 atoms): 44 s on 16 vCPUs (Intel Xeon).", "melt, quench and vibrations of the glass with PET-MAD, 6 runs (102 atoms): 2,194 to 2,391 s each on 4 vCPUs (AMD EPYC).", "r²SCAN relaxation of the glass in our DFT code, 6 runs (102 atoms): 197 to 499 s each on 16 vCPUs (AMD EPYC, Intel Xeon).", "levels of the glass in our DFT code, once with HSE06 and twice with dielectric-dependent PBE0, 6 runs (102 atoms): 235 to 351 s each on 16 vCPUs (AMD EPYC, Intel Xeon).", "melt and quench of the insulator on the channel with PET-MAD, 10 runs (230 atoms): 621 to 3,960 s each on 16 vCPUs (AMD EPYC, Intel Xeon).", "r²SCAN relaxation of the stack in our DFT code, 10 runs (230 atoms): 264 to 500 s each on 16 vCPUs (AMD EPYC, Intel Xeon)."]}